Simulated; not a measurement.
{"formula": "Na2CaBiH", "space_group": "P4/mmm", "property": "refractive index and optical absorption", "method": {"name": "r²SCAN by independent particles, moved to HSE06's gap, without excitons, local fields, phonons or spin–orbit coupling", "program": "dft", "known_error": "In our tests on 54 crystals with direct gaps over 1.2 eV, it missed the refractive index measured below the gap by 3% on average, while Abbe numbers were about a quarter too high, and absorption near the edge was often only half the measured."}, "notes": ["If p, d or f levels of Bi form a band edge, spin–orbit coupling mixes them, which can shrink the spread between polarisations.", "The onsets share the error of HSE06's gap. In our tests on 56 compounds of Tl, Pb or Bi, HSE06 without spin–orbit coupling missed the measured gap by 0.5 eV on average, and was usually too wide.", "The remaining notes are on the crystal's structure and ground state.", "Without spin–orbit coupling, the gap in r²SCAN of a compound of Pb, Bi or Po can be far wider than the real one, as it is in PbTe and Bi₂Te₃.", "With spin–orbit coupling a gap in r²SCAN is usually too narrow, so it needn't be nearer the real one than the gap without."], "caution": "Some of these results are doubtful; see the notes after them.", "structure": {"cell": {"a": 4.712, "c": 5.072}, "sites": [["Na", "2e", 0, 0.5, 0.5], ["Ca", "1a", 0, 0, 0], ["Bi", "1c", 0.5, 0.5, 0], ["H", "1b", 0, 0, 0.5]], "relaxed_in": "r²SCAN", "starting_structure": "a calculated one from the Alexandria database"}, "values": {"refractive_index_at_long_wavelengths": 2.81, "electronic_permittivity": 7.92, "refractive_index_at_589_nm": 3.65, "refractive_index_at_589_nm_by_polarisation": {"across c": 3.92, "along c": 3.07}, "birefringence_at_long_wavelengths": 0.293, "birefringence_at_589_nm": 0.846, "abbe_number": null, "onset_of_direct_absorption_at_1_per_μm_eV": 1.99, "onset_above_band_gap_eV": 1.11, "onset_of_direct_absorption_at_10_per_μm_eV": 2.1, "direct_absorption_at_589_nm_per_μm": 10, "efficiency_of_an_ideal_solar_cell_0.5_μm_thick_by_direct_absorption_percent": 7.6}, "ground_state": {"method": "r²SCAN", "program": "dft", "energy_above_hull_meV_per_atom": 23, "magnetic_order": "none"}, "notes_on_the_results": {"notes": ["Every transition is moved up by 0.25 eV, which makes the least direct gap 1.99 eV, as in HSE06. The band gap in HSE06 is 0.88 eV, and without phonons nothing is absorbed between the two.", "The transition across r²SCAN's least direct gap, at Z, is allowed: its Kane energy 2|p|²/m is 4.78 eV, as a mean over polarisations (7.2 across c and 0.00 along c). That is summed over the 2 transitions within about 0.03 eV of the lowest.", "Some polarisation reaches 1 per μm at 1.99 eV, and at 2.62 eV all of them do, a spread of 0.62 eV. By axis, it is first reached at 1.99 eV across c and 2.62 eV along c.", "Up to 9 eV, the mean ε₂, smoothed by 0.1 eV, has a peak of 13 at 3.3 eV.", "Light of 589 nm lies above the direct gap, so the index there is the real part of a complex one, which we haven't tested and which can change fast with the wavelength. The mean index rises by 0.2851 from 656 to 486 nm, for an Abbe number of 9.3, which doesn't count, since the crystal absorbs at or near those wavelengths.", "Sunlight (AM1.5G) offers 52.1 mA/cm² above the band gap of 0.88 eV, of which a film 500 nm thick on a mirror, with no reflection at its front, absorbs 14.7 by direct transitions. With only the radiative loss of a perfect absorber with that gap, a film's efficiency would be 7.6%. With so indirect a gap a real film also absorbs with a phonon's help, as silicon does, and could be far more efficient.", "Spin–orbit coupling, which is left out, narrows the least direct gap by 0.57 eV, and may move the onsets by as much. A solar cell's efficiency could be far from this one."]}, "run_times": {"this_property": ["HSE06 single point (5 atoms, 128 k-points): 8 s on 16 vCPUs (Intel Xeon).", "r²SCAN single point with independent-particle optics (5 atoms, 288 k-points, 144-point k-mesh for the optics, 49 bands, k·p interpolation between the k-points): 23 s on 4 vCPUs (Intel Xeon).", "r²SCAN single point with independent-particle optics (5 atoms, 288 k-points, 1 k-point for the optics, 15 empty bands): 7 s on 4 vCPUs (Intel Xeon).", "Together these used 4.1 vCPU-minutes."]}}